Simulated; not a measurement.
{"formula": "Ca2Rh3Bi4", "space_group": "Fmmm", "property": "orbital make-up of the electronic states", "method": {"name": "r²SCAN, with Löwdin's projections of the states", "program": "our DFT code", "known_error": "In our tests on 61 crystals, our DFT code and VASP agreed within 0.05 eV on a centre and 1 point on a share nine times in ten, but another choice of orbitals often changes a share by 10 to 60% of itself, and typically moves a centre by 0.1 eV, or by 0.3 for an early metal's d and 0.7 for a metal's p."}, "notes": ["Our DFT code projects the states on free atoms' orbitals, made orthogonal by Löwdin's method, and our own script averages over energy, so counts and shares are approximate.", "A shell's centre is the mean energy of the middle 80% of its filled states, over all its element's atoms, and its marks are the means around their 10% and 90% points. Its count includes its share of the bonds, so a formally empty shell has one too.", "Energies are from the Fermi level, and states are counted down to −12 eV, or −17 for Bi 6s and Bi 6p. A shell may have gaps between its marks, so its centre is a mean and needn't be a level. Weight in a distant band can pull a mark far out, and the centre too.", "Densities of states are of both spins, and are converged to about 5%, except beside narrow peaks and in dips. Those at the Fermi level are averaged over about 0.1 eV, so beside a steep edge they take in its tail.", "The rest of the states lies in shells that aren't named, such as most elements' outer s, or in no orbital, as between the atoms. Most metals' empty p shells aren't projected on, so their neighbours' counts and shares take in part of that weight.", "The empty d shell of Ca is projected on for the shares, and not for the counts.", "The d shell of Ca is wide enough to take in part of the neighbours' states, so its weight at the Fermi level can be too high.", "These states are calculated without spin–orbit coupling, which would split Bi 6p.", "The remaining notes are on the crystal's structure and ground state.", "The magnetic orders were compared without spin–orbit coupling, which is strong on Rh, and can change which is lowest."], "caution": "The crystal's structure or ground state is in some doubt; see the notes after the results.", "structure": {"cell": {"a": 5.896, "b": 10.548, "c": 14.179}, "sites": [["Ca", "8i", 0, 0, 0.3838], ["Rh", "4a", 0, 0, 0], ["Rh", "8e", 0.25, 0.25, 0], ["Bi", "16m", 0, 0.1598, 0.1489]], "relaxed_in": "r²SCAN", "starting_structure": "a calculated one from the Alexandria database"}, "values": {"filled_shells": {"Rh 4d": {"electrons_per_atom": 8.5, "centre_eV": -2.41, "lower_mark_eV": -4.1, "upper_mark_eV": -1.0}, "Bi 6s": {"electrons_per_atom": 1.8, "centre_eV": -11.27, "lower_mark_eV": -12.5, "upper_mark_eV": -6.1}, "Bi 6p": {"electrons_per_atom": 3.5, "centre_eV": -3.2, "lower_mark_eV": -5.5, "upper_mark_eV": -0.8}}, "states_at_the_fermi_level_per_eV_per_atom": 0.39, "mean_states_per_eV_per_atom_in_ranges_from_the_fermi_level": {"−1.5 to 0 eV": 0.73, "−0.3 to 0 eV": 0.39, "0 to 0.3 eV": 0.54, "0 to 1.5 eV": 0.57}, "shares_at_the_fermi_level_percent": {"Rh 4d": 50, "Bi 6p": 35, "Ca 3d": 7, "Bi 6s": 2, "the rest": 5}, "states_at_the_fermi_level_per_eV_per_atom_of_its_element": {"Ca 3d": 0.13, "Rh 4d": 0.58, "Bi 6s": 0.02, "Bi 6p": 0.3}}, "ground_state": {"method": "r²SCAN", "program": "our DFT code", "energy_above_hull_meV_per_atom": 85, "magnetic_order": "ferromagnetic", "kind_of_order_is_decided_in_this_method": false}, "notes_on_the_results": {"notes": ["Within 1.5 eV of the Fermi level the density of states, per eV and atom and averaged over about 0.1 eV, is highest (1.38) at the lower end of that range. Within 1.5 eV of the Fermi level it is lowest (0.38) at −0.05 eV.", "The remaining notes are on the crystal's structure and ground state.", "The magnetic order is undecided, since the lowest states are too close to rank with confidence. DFT often gives a metal weak moments that the real one lacks, so this one's may not be real."]}, "run_times": {"this_property": ["Our DFT code, r²SCAN single point with density of states, 2 runs (9 atoms, 8×8×8 k-mesh, 14×14×14 k-mesh for the density of states, spin-polarised): 81 s to 2.0 min each on 16 vCPUs (AMD EPYC).", "Of these, the runs added for the analysis of the shells (methods run: r²SCAN) used 22 vCPU-minutes.", "Of these, the runs added for the analysis of the Fermi level (methods run: r²SCAN) used 32 vCPU-minutes.", "A calculation may also rest on runs that weren't added for it."]}}